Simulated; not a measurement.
{"formula": "YNi4Ga6", "space_group": "P-6m2", "property": "orbital make-up of the electronic states", "method": {"name": "r²SCAN, with Löwdin's projections of the states", "program": "our DFT code", "known_error": "In our tests on 61 crystals, our DFT code and VASP agreed within 0.05 eV on a centre and 1 point on a share nine times in ten, but another choice of orbitals often changes a share by 10 to 60% of itself, and typically moves a centre by 0.1 eV, or by 0.3 for an early metal's d and 0.7 for a metal's p."}, "notes": ["Our DFT code projects the states on free atoms' orbitals, made orthogonal by Löwdin's method, and our own script averages over energy, so counts and shares are approximate.", "A shell's centre is the mean energy of the middle 80% of its filled states, over all its element's atoms, and its marks are the means around their 10% and 90% points. Its count includes its share of the bonds, so a formally empty shell has one too.", "Energies are from the Fermi level, and states are counted down to −12 eV, or −17 for Y 4d, Ga 4s and Ga 4p. A shell may have gaps between its marks, so its centre is a mean and needn't be a level. Weight in a distant band can pull a mark far out, and the centre too.", "Densities of states are of both spins, and are converged to about 5%, except beside narrow peaks and in dips. Those at the Fermi level are averaged over about 0.1 eV, so beside a steep edge they take in its tail.", "The rest of the states lies in shells that aren't named, such as most elements' outer s, or in no orbital, as between the atoms. Most metals' empty p shells aren't projected on, so their neighbours' counts and shares take in part of that weight.", "The d shell of Y is wide enough to take in part of the neighbours' states, so its weight in the filled states and at the Fermi level can be too high."], "structure": {"cell": {"a": 6.867, "c": 3.897}, "sites": [["Y", "1a", 0, 0, 0], ["Ni", "1c", "1/3", "2/3", 0], ["Ni", "3k", 0.7904, 0.2096, 0.5], ["Ga", "3j", 0.5344, 0.4656, 0], ["Ga", "3k", 0.1975, 0.8025, 0.5]], "relaxed_in": "r²SCAN", "starting_structure": "a calculated one from the Alexandria database"}, "values": {"filled_shells": {"Y 4d": {"electrons_per_atom": 2.1, "centre_eV": -2.75, "lower_mark_eV": -7.0, "upper_mark_eV": -0.5}, "Ni 3d": {"electrons_per_atom": 8.9, "centre_eV": -2.09, "lower_mark_eV": -3.5, "upper_mark_eV": -1.1}, "Ga 4s": {"electrons_per_atom": 1.1, "centre_eV": -6.84, "lower_mark_eV": -10.4, "upper_mark_eV": -2.4}, "Ga 4p": {"electrons_per_atom": 2.2, "centre_eV": -4.09, "lower_mark_eV": -8.8, "upper_mark_eV": -0.9}}, "states_at_the_fermi_level_per_eV_per_atom": 0.45, "mean_states_per_eV_per_atom_in_ranges_from_the_fermi_level": {"−1.5 to 0 eV": 0.67, "−0.3 to 0 eV": 0.41, "0 to 0.3 eV": 0.4, "0 to 1.5 eV": 0.31}, "shares_at_the_fermi_level_percent": {"Ni 3d": 44, "Ga 4p": 30, "Y 4d": 13, "Ga 4s": 7, "the rest": 6}, "states_at_the_fermi_level_per_eV_per_atom_of_its_element": {"Y 4d": 0.66, "Ni 3d": 0.55, "Ga 4s": 0.058, "Ga 4p": 0.25}}, "ground_state": {"method": "r²SCAN", "program": "our DFT code", "energy_above_hull_meV_per_atom": 59, "magnetic_order": "none"}, "notes_on_the_results": {"notes": ["Within 1.5 eV of the Fermi level the density of states, per eV and atom and averaged over about 0.1 eV, is highest (1.97) at the lower end of that range. Within 1.5 eV of the Fermi level it is lowest (0.23) at +0.95 eV."]}, "run_times": {"this_property": ["Our DFT code, r²SCAN single point with density of states (11 atoms, 324 k-points, 2,057-point k-mesh for the density of states): 26 s on 16 vCPUs (AMD EPYC)."]}}